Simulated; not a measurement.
{"formula": "BaSeO4", "space_group": "I4_1/a", "property": "band gap", "method": {"name": "HSE06, without phonons or spin–orbit coupling, but for the values that name the coupling", "program": "dft", "known_error": "In our tests on crystals other than halides to which it gave 4 to 6 eV, HSE06 missed 14 measured band gaps by 0.4 eV on average, nearly always too narrow, and 28 edges of absorption by as much, either way."}, "notes": ["HSE06's band edges were sought on its k-mesh, at points where the ground state's bands lie at or near their edges, and where its own levels pointed to a narrower gap. So a place that symmetry doesn't fix is usually taken from those bands, and is only rough.", "Coordinates of k are in the reciprocal axes of the conventional cell."], "values": {"band_gap_eV": 5.98, "gap_type": "indirect", "valence_top_at": "near k = (0.29, 0.11, 0.02)", "conduction_bottom_at": "Γ", "least_direct_gap_eV": 6.13, "least_direct_gap_at": "Γ", "band_gap_with_spin_orbit_eV": 5.98}, "structure": {"origin_choice": 2, "cell": {"a": 5.418, "c": 12.989}, "sites": [["Ba", "4a", 0, 0.25, 0.125], ["Se", "4b", 0, 0.25, 0.625], ["O", "16f", 0.0879, 0.0135, 0.6956]], "relaxed_in": "r²SCAN", "starting_structure": "a calculated one from the Open Quantum Materials Database"}, "ground_state": {"method": "r²SCAN", "program": "dft", "energy_above_hull_meV_per_atom": 23, "band_gap_eV": 4.71, "magnetic_order": "none"}, "notes_on_the_results": {"notes": ["Spin–orbit coupling doesn't change the gap in r²SCAN on this structure, and so is taken not to change HSE06's.", "The remaining notes are on the crystal's structure and ground state.", "The crystal lies 23 meV per atom above another structure of this formula, a measured one (COD 8102886) in space group Pnma."]}, "run_times": {"this_property": ["HSE06 single point with band energies (12 atoms, 32 k-points, bands at 3 k-points): 12 s on 16 vCPUs (AMD EPYC).", "r²SCAN+SOC single point with band energies (12 atoms, 75 k-points, with a search for the band edges over many further k-points): 11 s on 16 vCPUs (AMD EPYC).", "Together these used 6.1 vCPU-minutes.", "Of these, the runs added for a study of the band edges with spin–orbit coupling (methods run: r²SCAN+SOC) used 2.9 vCPU-minutes.", "A calculation may also rest on runs that weren't added for it."]}}